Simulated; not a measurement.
{"formula": "BaSbO2I", "space_group": "Cmcm", "property": "relaxed structure and formation energy", "method": {"name": "r²SCAN+rVV10", "program": "our DFT code"}, "notes": ["A learned potential took the relaxation's first steps, and DFT finished it. No distortion of lower symmetry was looked for, except any that an order of spins or orbitals brings, so the crystal may be unstable against one.", "The values with spin–orbit coupling rest on a further run, with no atom moved. All the others leave it out. In our tests on six compounds, our DFT code and VASP differed by 0.01 eV per atom on average in the coupling's effect on the formation energy.", "The hull is built from a list of measured and predicted phases of these elements, in the same method. Most of those were relaxed by a learned potential and then loosely by DFT, which in a few left the potential's cell as it was.", "The formation energy is relative to bcc Ba, rhombohedral Sb, O₂ molecules and solid I₂.", "Our list of phases has no other structure of this formula, so none was compared.", "The gap in r²SCAN+rVV10 is typically 20 to 30% too narrow, by our tests."], "structure": {"cell": {"a": 6.032, "b": 14.195, "c": 5.642}, "sites": [["Ba", "4c", 0, 0.1075, 0.25], ["Sb", "4c", 0, 0.4369, 0.25], ["O", "8e", 0.2875, 0, 0], ["I", "4c", 0, 0.75, 0.25]], "relaxed_in": "r²SCAN+rVV10", "before_relaxation": {"source": "a calculated one, made by putting other elements into a structure from the Materials Project or the Crystallography Open Database and relaxing it with the learned potential PET-OMat", "space_group": "Cmcm", "cell": {"a": 6.134, "b": 14.724, "c": 5.691}, "sites": [["Ba", "4c", 0, 0.1072, 0.25], ["Sb", "4c", 0, 0.4386, 0.25], ["O", "8e", 0.2875, 0, 0], ["I", "4c", 0, 0.7497, 0.25]]}}, "values": {"formation_energy_eV_per_atom": -2.108, "energy_above_hull_meV_per_atom": 0, "cohesive_energy_eV_per_atom": 4.54, "band_gap_eV": 2.96, "gap_is_direct": false, "least_direct_gap_eV": 3.08, "density_g_per_cm3": 5.75, "volume_Å3_per_atom": 24.16, "magnetic_order": "none", "formation_energy_with_spin_orbit_eV_per_atom": -2.095, "band_gap_with_spin_orbit_eV": 2.93, "least_direct_gap_with_spin_orbit_eV": 3.05, "dimensions_of_bonding": 3, "is_polar": false, "nearest_neighbours_Å": {"Sb–O": 2.11, "Ba–O": 2.71, "Ba–I": 3.47}, "neighbours": {"Ba": "4 O at 2.71 Å and 4 I (2 at 3.47 and 2 at 3.63 Å) [BaO₄I₄ square antiprism]", "Sb": "4 O at 2.11 Å [SbO₄, all to one side, with angles of 75, 84 and 130°]", "O": "2 Sb at 2.11 Å (105° apart) and 2 Ba at 2.71 Å", "I": "4 Ba (2 at 3.47 and 2 at 3.63 Å)"}, "shortest_distances_of_other_pairs_Å": {"Sb–Sb": 3.34, "Ba–Sb": 3.87}, "lowest_mixture_of_other_formulas": [{"formula": "BaSb2O6", "space_group": "P-31m", "share_of_atoms": 0.386, "formation_energy_eV_per_atom": -2.128, "structure_is_from": "the Materials Project"}, {"formula": "BaI2", "space_group": "Pnma", "share_of_atoms": 0.3, "formation_energy_eV_per_atom": -2.096, "structure_is_from": "the Materials Project"}, {"formula": "Ba2Sb2O5", "space_group": "Pnma", "share_of_atoms": 0.257, "formation_energy_eV_per_atom": -2.316, "structure_is_from": "the Materials Project"}, {"formula": "Sb", "share_of_atoms": 0.057}], "energy_above_that_mixture_meV_per_atom": -63}, "notes_on_the_results": {"notes": ["Through its 4 O and 4 I, Ba shares edges with 6 Ba and 2 Sb, and corners with 4 Ba and 4 Sb. Through its 4 O, Sb shares edges with 2 Ba and 2 Sb, and corners with 4 Ba.", "The relaxed crystal is itself among the listed phases, one from OQMD.", "No moments survive from a start with parallel spins.", "The band gap is indirect, from a point near k = (0.53, 0, 0) to a point near k = (0.27, 0, 0). At their nearest, the two edges' k-points lie 0.27 Å⁻¹ apart. The least direct gap lies at a point near k = (0.34, 0, 0). Here k is in the reciprocal axes of the conventional cell."], "on_the_method": {"known_error": "On compounds with a large volume per atom in our tests, it missed measured formation enthalpies by 0.06 eV per atom and volumes by 1.7% on average. Its competing phases and elements may have used any of our builds. Put on one zero, their energies agreed within 0.13 meV per atom in nine of ten, but about one magnetic run in fifty ended in another state."}}, "run_times": {"relaxation_and_ground_state": ["Our DFT code, r²SCAN+rVV10 single point, 3 runs (10 atoms): from 6 s (36 k-points) to 14 s (160 k-points) on 4 vCPUs, summing to 28 s.", "Our DFT code, r²SCAN+rVV10 relaxation (10 atoms, 36 k-points, 6 steps): 9 s on 4 vCPUs (Intel Xeon).", "Our DFT code, r²SCAN+rVV10 single point with band energies (10 atoms, 36 k-points, bands at 64 k-points): 9 s on 16 vCPUs (AMD EPYC).", "Our DFT code, r²SCAN+rVV10 single point with band energies, 2 runs (10 atoms, 36 k-points): 12 s (bands at 17 k-points) and 15 s (bands at 40 k-points) on 4 vCPUs (Intel Xeon).", "Our DFT code, r²SCAN+rVV10+SOC single point with band energies (10 atoms, 36 k-points, bands at 12 k-points): 8 s on 16 vCPUs (AMD EPYC).", "Together these used 8.8 vCPU-minutes."]}}